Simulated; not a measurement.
{"formula": "Cs2CuMgCl5", "space_group": "Cmc2_1", "property": "relaxed structure and formation energy", "method": {"name": "r²SCAN+rVV10", "program": "dft"}, "notes": ["A learned potential took the relaxation's first steps, and DFT finished it. No distortion of lower symmetry was looked for, except any that an order of spins or orbitals brings, so the crystal may be unstable against one.", "The hull is built from a list of measured and predicted phases of these elements, in the same method. Most of those were relaxed by a learned potential and then loosely by DFT, which in a few left the potential's cell as it was.", "In our tests the cohesive energies of 22 transition metals missed by 0.4 eV per atom on average, and a compound carries its elements' errors in proportion.", "A label such as Cs1 counts that element's sites, in the structure's order.", "The formation energy is relative to bcc Cs, fcc Cu, hcp Mg and Cl₂ molecules.", "Our list of phases has no other structure of this formula, so none was compared.", "r²SCAN binds monovalent Cu in halides too weakly against divalent Cu and the metal, by 0.3 to 0.5 eV for each Cu atom in our tests against measurement. So it makes the real CuCl, CuBr and CuI unstable, and halides with less Cu too stable.", "r²SCAN+rVV10 puts Cu's and Ag's filled d levels too high, so such a compound's gap is typically 1 to 2 eV too narrow, and can close."], "structure": {"cell": {"a": 3.945, "b": 19.893, "c": 13.379}, "sites": [["Cs", "4a", 0, 0.1171, 0], ["Cs", "4a", 0, 0.1286, 0.3888], ["Cu", "4a", 0, 0.429, 0.2467], ["Mg", "4a", 0, 0.2099, 0.679], ["Cl", "4a", 0, 0.0837, 0.6579], ["Cl", "4a", 0, 0.286, 0.0564], ["Cl", "4a", 0, 0.3047, 0.3072], ["Cl", "4a", 0, 0.3302, 0.6936], ["Cl", "4a", 0, 0.4933, 0.382]], "relaxed_in": "r²SCAN+rVV10", "before_relaxation": {"source": "a calculated one from the Alexandria database", "space_group": "Cmc2_1", "cell": {"a": 4.028, "b": 20.258, "c": 13.796}, "sites": [["Cs", "4a", 0, 0.1237, 0], ["Cs", "4a", 0, 0.1277, 0.3858], ["Cu", "4a", 0, 0.434, 0.2567], ["Mg", "4a", 0, 0.207, 0.6826], ["Cl", "4a", 0, 0.082, 0.6737], ["Cl", "4a", 0, 0.2929, 0.0616], ["Cl", "4a", 0, 0.3029, 0.3079], ["Cl", "4a", 0, 0.3268, 0.6922], ["Cl", "4a", 0, 0.492, 0.3942]]}}, "values": {"formation_energy_eV_per_atom": -1.907, "energy_above_hull_meV_per_atom": 73, "cohesive_energy_eV_per_atom": 3.47, "band_gap_eV": 2.51, "gap_is_direct": true, "least_direct_gap_eV": 2.51, "density_g_per_cm3": 3.36, "volume_Å3_per_atom": 29.17, "magnetic_order": "none", "dimensions_of_bonding": 3, "is_polar": true, "nearest_neighbours_Å": {"Cu–Cl": 2.22, "Mg–Cl": 2.4, "Cs–Cl": 3.34}, "neighbours": {"Cs1": "7 Cl at 3.35 to 3.60 Å", "Cs2": "8 Cl at 3.34 to 3.71 Å", "Cu": "4 Cl (1 at 2.22, 2 at 2.32 and 1 at 2.60 Å) [CuCl₄, with angles of 93, 107, 117 and 119°]", "Mg": "6 Cl at 2.40 to 2.63 Å [MgCl₆ octahedron, angles 81 to 100°]", "Cl1": "2 Cu at 2.32 Å, 1 Mg at 2.53 Å and 1 Cs at 3.71 Å", "Cl2": "2 Mg at 2.57 Å (100° apart) and 3 Cs at 3.44 Å", "Cl3": "1 Cu at 2.60 Å, 2 Mg at 2.63 Å and 3 Cs (2 at 3.60 and 1 at 3.67 Å)", "Cl4": "1 Mg at 2.40 Å and 4 Cs (2 at 3.37 and 2 at 3.42 Å)", "Cl5": "1 Cu at 2.22 Å and 4 Cs (2 at 3.34 and 2 at 3.35 Å)"}, "shortest_distances_of_other_pairs_Å": {"Cu–Mg": 3.51, "Cs–Cs": 3.95, "Cu–Cu": 3.95, "Mg–Mg": 3.95}, "lowest_mixture_of_other_formulas": [{"formula": "CsMgCl3", "space_group": "P6_3/mmc", "share_of_atoms": 0.556, "formation_energy_eV_per_atom": -2.352, "structure_is_from": "the Materials Project"}, {"formula": "Cs3Cu3Cl8", "space_group": "C2/c", "share_of_atoms": 0.311, "formation_energy_eV_per_atom": -1.496, "structure_is_by_analogy": true}, {"formula": "CsCl", "space_group": "Pm-3m", "share_of_atoms": 0.089, "formation_energy_eV_per_atom": -2.341, "structure_is_from": "the Materials Project"}, {"formula": "Cu", "share_of_atoms": 0.044}], "energy_above_that_mixture_meV_per_atom": 73}, "notes_on_the_results": {"notes": ["Through its 4 Cl, Cu shares edges with 2 Mg, and corners with 2 Cu (Cu–Cl–Cu 117°). Through its 6 Cl, Mg shares edges with 2 Cu and 2 Mg. That count leaves out Cs.", "No moments survive from a start with parallel spins.", "The band gap is direct, at Γ. The valence bands are as high at the zone-boundary point k = (0, 1, 0), to within 0.01 eV. Here k is in the reciprocal axes of the conventional cell."], "on_the_method": {"known_error": "On compounds with a large volume per atom in our tests, it missed measured formation enthalpies by 0.06 eV per atom and volumes by 1.7% on average. Its competing phases and elements may have used any of our builds. Put on one zero, their energies agreed within 0.13 meV per atom in nine of ten, but about one magnetic run in fifty ended in another state."}}, "run_times": {"relaxation_and_ground_state": ["The learned potential PET-MAD, first guess at the structure, which DFT may not use (18 atoms): 18 s on 4 vCPUs (AMD EPYC).", "r²SCAN+rVV10 single point (18 atoms, 20 k-points, spin-polarised): 44 s on 4 vCPUs (Intel Xeon).", "r²SCAN+rVV10 single point (18 atoms, 80 k-points): 18 s on 16 vCPUs (Intel Xeon).", "r²SCAN+rVV10 relaxation (18 atoms, 20 k-points, 6 steps): 11 s on 16 vCPUs (Intel Xeon).", "r²SCAN+rVV10 single point with band energies, 2 runs (18 atoms, 20 k-points): 12 s (bands at 21 k-points) and 37 s (bands at 66 k-points) on 16 vCPUs (Intel Xeon).", "Together these used 25 vCPU-minutes."]}}